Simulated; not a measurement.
{"formula": "FeGe", "space_group": "P2_13", "property": "sound speeds, the Debye temperature, and rough estimates of the thermal conductivity", "method": {"name": "Christoffel's equation for sound, starting from the crystal as relaxed in optB88-vdW", "program": "VASP 6.6.1", "run_in": "optB88-vdW", "by_quantity": ["Debye temperature, longitudinal speed of sound, transverse speed of sound: optB88-vdW, from the elastic constants"], "in_general": "The elastic constants, from strained cells in the ground state's own method, give the speeds and the Debye temperature. Cahill's model gives the conductivity of a glass, and Slack's formula a rough one for the crystal, with no scattering calculated and the anharmonicity guessed from Poisson's ratio. In our test on 51 measured crystals, with r²SCAN's elastic constants, Slack's was typically off by a factor of 2.6, either way. The ground state's own program gives the stresses. Our own scripts fit the elastic constants to them, and apply the published formulas."}, "values": {"longitudinal_sound_speed_of_a_polycrystal_in_km/s": 5.52, "shear_sound_speed_of_a_polycrystal_in_km/s": 3.02, "Debye_mean_of_the_sound_speeds_in_km/s": 3.36, "highest_sound_speed_in_any_direction_in_km/s": 5.73, "lowest_sound_speed_in_any_direction_in_km/s": 2.66, "acoustic_impedance_of_a_polycrystal_in_MRayl": 46.3, "Debye_temperature_from_the_elastic_constants_in_K": 429, "least_lattice_thermal_conductivity_at_300_K_by_Cahill's_model_in_W/(m_K)": 1.03, "lattice_thermal_conductivity_at_300_K_by_Slack's_formula_in_W/(m_K)": null}, "structure": {"cell": {"a": 4.668}, "sites": [["Fe", "4a", 0.1167, 0.1167, 0.1167], ["Ge", "4a", 0.4092, 0.4092, 0.4092]], "relaxed_in": "optB88-vdW", "starting_structure": "a measured one from the Crystallography Open Database"}, "notes_on_the_results": {"notes": ["Sound, from the elastic constants by VASP's optB88-vdW: in a polycrystal 5.52 km/s lengthwise and 3.02 in shear, from a bulk modulus of 154 GPa, a shear modulus of 76.7 GPa and a density of 8.39 g/cm³. Its acoustic impedance is 46.3 MRayl.", "The three waves' speeds in km/s are 5.26, 3.30 and 3.30 along a. Over all directions they range from 2.66 to 5.73.", "Debye temperature: 429 K, from a mean speed of 3.36 km/s, which is over the single crystal's directions and weights the slowest waves most.", "Cahill's model gives 1.03 W/(m K) at 300 K for the conductivity that its lattice would have as a glass, which is roughly the least that it could have.", "In optB88-vdW it is a metal, whose electrons carry and scatter heat, so Slack's estimate is left out."]}, "run_times": {"this_calculation": ["The learned potential PET-OMat, finite-difference Hessian to precondition DFT's relaxation, 3 runs (8 atoms): 8 to 10 s each on 4 vCPUs (Intel Xeon), summing to 27 s.", "VASP, optB88-vdW relaxation in a fixed cell for the elastic constants, 3 runs (8 atoms, 15×15×15 k-mesh, spin-polarised): from 12 min (2 steps) to 5.3 h (5 steps) on 16 vCPUs, summing to 9.5 h.", "Together these used 152 vCPU-hours."]}}